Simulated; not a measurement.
{"material": "amorphous SiO₂/largely crystalline HfO₂ with an oxide layer of 75% C and 25% Lu", "family": "dipole layers between amorphous silica and largely crystalline hafnia", "design": {"dopant": "Lu", "codopant": "C", "share": 75}, "added_cations_1e14_per_cm2": {"C": 5.44, "Lu": 1.81}, "method": "Learned potentials made this structure. NEP89 quenched the two films, and PET-MAD relaxed them, and then, with every mass set to 25 u, melted the middle of the stack at 5000 K, held it at 3200 K for 4.5 ps, cooled it to 1400 K in 9 ps and then to 100 K, and relaxed it. r²SCAN at 500 eV (PAW, Γ point, dipole correction) then relaxed it for up to 12 steps, towards 0.12 eV/Å. Atoms tagged 0 stayed where the potentials put them, and those tagged 2 moved as one body. The undoped stacks' and crystalline oxides' values were calculated beforehand in the DFT code, with the same PAW files. A threshold shift is the vacuum step of a blank, which is the same stack with a layer of HfO₂, less this stack's. In trials with C alone, no chain of bonds joined the silica to the hafnia in 12 of 16 cells. The shift of such a cell is that of two separate faces with the oxide between them, and not of a bonded gate stack. About half of the carbon was free CO₂.", "check_against_measurements": "This method missed its check: for six elements, differences between mean shifts were 0.32 V off, where 0.25 was allowed and predicting no change gives 0.44. That supports a large change's direction, and not its size. The other quantities are unchecked. No measured shift was compared for C. No measured shift was compared for Lu.", "limits": "There is no silicon channel, gate metal or fixed charge, and the layer was put at the interface by hand. The potentials have no explicit long-range electrostatics. PET-MAD's energies favour large dipoles more than r²SCAN's do, so it probably exaggerates differences between layers. The slab's free faces can set its gap. The melt's height is fixed by an assumed volume for each oxide, which the added thickness mostly repeats.", "note": "This is one small glass. Its step scatters from glass to glass by 0.6 to 1.2 V, depending on the layer, so only the mean of many is a prediction. A state's shares are as the DFT code divides it among the atoms, and another division would give other shares.", "zero_of_the_shifts": "The blank only adds HfO₂ to HfO₂, which should shift nothing, yet its vacuum step lies 0.26 ± 0.05 V from that of the stack with no layer, for an unknown cause. So the zero of these shifts is unsure by about that much, and those from the blank were mostly more negative than the measured ones.", "threshold_shift_of_all_cells_V": {"mean": -0.466, "standard_error": 0.112, "cells": 119, "mean_from_the_stack_with_no_layer": -0.196}, "r2SCAN": {"vacuum_step_hafnia_less_silica_eV": -2.316, "slab_gap_eV": 3.93, "highest_filled_state_shares": {"O": 0.95, "Si": 0.0, "Hf": 0.01, "C": 0.03, "Lu": 0.0}, "lowest_empty_state_shares": {"O": 0.39, "Si": 0.0, "Hf": 0.6, "C": 0.0, "Lu": 0.0}, "threshold_shift_V": 0.894, "largest_force_left_eV_per_angstrom": 0.456, "dopants": {"C": {"effective_coordination_number": 2.26, "oxygen_bond_angstrom": 1.198, "share_of_its_oxygens_on_Si": 0.0, "share_of_its_oxygens_on_Hf": 0.36}, "Lu": {"effective_coordination_number": 5.81, "oxygen_bond_angstrom": 2.183, "share_of_its_oxygens_on_Si": 0.0, "share_of_its_oxygens_on_Hf": 0.91}}, "Si_O_Si_bridges": 46, "oxygens_on_one_Si": 4, "O_O_bonds": 0}, "structure_from_the_learned_potentials": {"cell_angstrom": [10.5, 10.5, 30.0], "elements": "O O Si O O O O O O Si Si O Si Si Si O O O Si O O O Si O O O Si Si O O Si O O O Si O Si O O Si O O O O O Si O Si O Si Si O O Si Si Si O O O O O Si O O O O Si Si O O O O Hf Hf O Hf O O Hf O Hf O O Hf Hf O Hf O Hf O O O O O O Hf O O O O O Hf O Hf O O Hf Hf O O Hf O O O O O O O O O Hf O O O O Hf O O Hf Hf Hf O O Hf O Hf Hf O O O O O Hf O C O O O O O C C O O Lu O O O C Lu O O O C C O O", "tags": "10000100011111010100010000011110100100011101110110011100100100010010101011121212111122212122221111112211112121212221212212112212111122222222112211111111111111111111111", "positions_angstrom": [[5.175, 4.479, 10.115], [2.27, 1.735, 8.373], [4.449, 5.534, 6.175], [8.019, 7.15, 5.183], [8.524, 3.012, 6.407], [10.48, 5.451, 10.435], [5.318, 6.712, 5.434], [0.569, 9.319, 8.623], [6.514, 10.289, 7.673], [3.293, 0.904, 9.525], [2.001, 8.966, 11.271], [5.719, 8.352, 9.569], [3.065, 0.89, 12.704], [10.223, 10.193, 12.859], [6.81, 8.898, 8.49], [5.044, 0.365, 19.005], [5.598, 1.404, 5.81], [8.318, 9.06, 9.125], [6.651, 0.181, 6.075], [6.735, 7.722, 7.381], [9.37, 0.597, 7.826], [4.662, 1.064, 12.507], [8.494, 4.187, 7.52], [1.124, 5.967, 8.298], [9.398, 8.479, 6.874], [2.342, 7.92, 7.152], [1.857, 1.486, 6.785], [10.108, 3.853, 10.126], [4.888, 0.52, 9.941], [2.787, 0.209, 14.114], [8.501, 1.778, 11.879], [7.057, 4.287, 8.22], [3.31, 4.442, 11.955], [2.818, 5.676, 6.081], [5.484, 4.293, 8.565], [0.169, 0.729, 14.072], [4.62, 2.615, 6.308], [8.17, 0.663, 5.638], [8.886, 5.684, 7.104], [5.091, 8.211, 11.067], [2.436, 0.143, 11.167], [5.11, 6.62, 11.482], [1.88, 10.378, 6.553], [3.509, 8.454, 11.409], [1.058, 3.261, 10.549], [1.29, 6.28, 9.868], [4.791, 5.529, 7.771], [2.454, 3.162, 11.36], [5.903, 9.402, 11.826], [1.972, 9.331, 7.787], [1.638, 6.504, 6.832], [8.998, 3.144, 11.109], [3.189, 7.247, 17.213], [4.144, 5.419, 10.94], [9.27, 1.555, 6.503], [6.573, 7.714, 5.761], [1.229, 7.803, 10.431], [0.367, 1.914, 6.226], [4.869, 4.063, 5.576], [7.071, 1.277, 11.269], [4.868, 2.918, 7.909], [9.285, 6.987, 6.221], [3.149, 9.836, 8.779], [0.963, 5.782, 13.794], [9.59, 3.572, 8.548], [6.321, 9.27, 5.288], [5.671, 0.473, 11.359], [9.541, 9.507, 8.13], [3.41, 2.332, 10.391], [3.066, 2.214, 5.988], [2.866, 5.922, 10.076], [0.346, 6.641, 5.83], [6.631, 1.63, 19.478], [8.366, 4.226, 20.698], [10.0, 0.38, 21.146], [3.088, 0.661, 23.28], [6.722, 8.333, 20.371], [8.337, 9.753, 22.801], [4.976, 4.277, 20.504], [6.586, 7.348, 24.814], [1.612, 0.63, 15.696], [2.228, 2.275, 12.701], [10.075, 5.528, 21.21], [6.718, 6.69, 19.206], [10.087, 5.909, 23.291], [3.083, 4.535, 24.765], [8.341, 3.244, 24.388], [2.733, 1.312, 17.227], [4.839, 8.496, 24.385], [8.431, 5.632, 19.162], [1.339, 7.025, 22.999], [4.836, 1.78, 22.994], [4.838, 7.027, 22.996], [3.085, 9.785, 24.748], [9.98, 0.9, 16.511], [8.312, 9.515, 20.729], [3.926, 7.732, 20.174], [9.666, 0.621, 11.629], [8.322, 2.773, 19.046], [3.059, 5.853, 20.996], [10.086, 7.347, 24.814], [3.088, 5.908, 23.291], [1.762, 7.419, 20.06], [9.955, 1.548, 19.414], [6.658, 5.646, 21.128], [3.019, 0.25, 20.798], [6.587, 5.911, 23.288], [8.75, 0.574, 14.931], [10.091, 2.095, 24.808], [6.653, 0.424, 21.159], [8.338, 8.499, 24.386], [10.081, 7.459, 17.67], [8.342, 4.503, 22.808], [1.342, 1.779, 22.989], [1.333, 9.751, 22.801], [9.99, 2.979, 20.939], [6.59, 9.791, 24.757], [1.102, 9.325, 16.162], [4.843, 9.752, 22.802], [10.092, 4.537, 24.766], [10.067, 9.369, 17.341], [3.088, 2.091, 24.814], [3.22, 3.244, 20.674], [9.8, 8.251, 20.41], [4.833, 4.501, 22.809], [4.837, 3.244, 24.39], [8.279, 0.18, 19.084], [6.588, 4.538, 24.759], [3.336, 1.636, 19.091], [10.332, 6.505, 19.344], [1.288, 3.931, 20.655], [0.523, 10.299, 18.817], [8.336, 7.028, 22.997], [10.089, 0.66, 23.281], [6.587, 2.098, 24.81], [1.338, 8.495, 24.386], [6.587, 0.662, 23.283], [3.09, 7.345, 24.817], [10.087, 9.789, 24.756], [8.339, 1.779, 22.995], [1.32, 2.28, 19.35], [6.562, 8.208, 15.423], [1.34, 3.244, 24.387], [1.338, 4.5, 22.806], [6.297, 2.643, 15.43], [4.03, 9.263, 16.446], [6.888, 1.759, 15.932], [8.961, 9.558, 13.662], [5.029, 2.842, 18.951], [0.905, 9.159, 12.468], [1.938, 6.401, 13.91], [3.604, 8.249, 16.807], [6.608, 3.091, 20.922], [8.267, 1.918, 13.495], [4.926, 9.585, 20.637], [1.049, 4.995, 19.058], [2.918, 7.007, 14.014], [2.358, 4.773, 16.348], [7.199, 8.467, 16.4], [1.179, 9.514, 20.646], [5.716, 3.516, 14.973], [1.176, 2.992, 15.467], [7.087, 7.882, 17.58], [1.769, 3.891, 15.917], [2.933, 6.998, 20.385], [5.2, 5.536, 18.982], [8.148, 9.482, 16.391]]}, "structure_after_r2SCAN": {"cell_angstrom": [10.5, 10.5, 30.0], "elements": "O O Si O O O O O O Si Si O Si Si Si O O O Si O O O Si O O O Si Si O O Si O O O Si O Si O O Si O O O O O Si O Si O Si Si O O Si Si Si O O O O O Si O O O O Si Si O O O O Hf Hf O Hf O O Hf O Hf O O Hf Hf O Hf O Hf O O O O O O Hf O O O O O Hf O Hf O O Hf Hf O O Hf O O O O O O O O O Hf O O O O Hf O O Hf Hf Hf O O Hf O Hf Hf O O O O O Hf O C O O O O O C C O O Lu O O O C Lu O O O C C O O", "tags": "10000100011111010100010000011110100100011101110110011100100100010010101011121212111122212122221111112211112121212221212212112212111122222222112211111111111111111111111", "positions_angstrom": [[5.192, 4.481, 10.122], [2.27, 1.735, 8.373], [4.449, 5.534, 6.175], [8.019, 7.15, 5.183], [8.524, 3.012, 6.407], [10.49, 5.443, 10.443], [5.318, 6.712, 5.434], [0.569, 9.319, 8.623], [6.514, 10.289, 7.673], [3.276, 0.914, 9.508], [2.025, 8.976, 11.142], [5.717, 8.348, 9.56], [3.049, 0.868, 12.563], [10.138, 10.146, 12.61], [6.81, 8.898, 8.49], [5.036, -0.598, 18.437], [5.598, 1.404, 5.81], [8.319, 9.058, 9.126], [6.651, 0.181, 6.075], [6.735, 7.722, 7.381], [9.37, 0.597, 7.826], [4.651, 1.056, 12.462], [8.494, 4.187, 7.52], [1.124, 5.967, 8.298], [9.398, 8.479, 6.874], [2.342, 7.92, 7.152], [1.857, 1.486, 6.785], [10.092, 3.853, 10.135], [4.877, 0.54, 9.894], [2.698, -0.007, 13.83], [8.451, 1.774, 11.83], [7.057, 4.287, 8.22], [3.313, 4.43, 11.978], [2.818, 5.676, 6.081], [5.484, 4.293, 8.565], [0.041, 0.579, 13.922], [4.62, 2.615, 6.308], [8.17, 0.663, 5.638], [8.886, 5.684, 7.104], [5.1, 8.217, 11.057], [2.42, 0.172, 11.039], [5.087, 6.632, 11.494], [1.88, 10.378, 6.553], [3.528, 8.511, 11.389], [1.035, 3.246, 10.572], [1.312, 6.239, 9.856], [4.791, 5.529, 7.771], [2.445, 3.168, 11.361], [5.92, 9.423, 11.795], [1.972, 9.331, 7.787], [1.638, 6.504, 6.832], [8.972, 3.178, 11.143], [4.045, 7.275, 16.8], [4.153, 5.402, 10.957], [9.27, 1.555, 6.503], [6.573, 7.714, 5.761], [1.303, 7.776, 10.336], [0.367, 1.914, 6.226], [4.869, 4.063, 5.576], [7.03, 1.323, 11.184], [4.868, 2.918, 7.909], [9.285, 6.987, 6.221], [3.149, 9.836, 8.779], [0.933, 5.552, 14.002], [9.59, 3.572, 8.548], [6.321, 9.27, 5.288], [5.658, 0.484, 11.302], [9.541, 9.507, 8.13], [3.403, 2.347, 10.391], [3.066, 2.214, 5.988], [2.876, 5.854, 10.068], [0.346, 6.641, 5.83], [6.635, 0.658, 18.909], [8.365, 3.221, 20.068], [10.004, -0.662, 20.522], [3.085, -0.381, 22.672], [6.704, 7.347, 19.755], [8.334, 8.71, 22.193], [4.988, 3.327, 19.903], [6.583, 6.305, 24.206], [1.495, 0.127, 15.398], [2.222, 2.249, 12.691], [10.094, 4.516, 20.578], [6.748, 5.727, 18.591], [10.084, 4.866, 22.683], [3.08, 3.492, 24.157], [8.338, 2.202, 23.78], [2.815, 0.512, 16.809], [4.836, 7.453, 23.777], [8.438, 4.645, 18.512], [1.336, 5.982, 22.391], [4.833, 0.737, 22.386], [4.835, 5.984, 22.388], [3.082, 8.743, 24.14], [9.939, 0.314, 16.409], [8.325, 8.534, 20.116], [3.82, 6.77, 19.778], [9.616, 0.654, 11.456], [8.274, 1.825, 18.422], [2.997, 4.81, 20.394], [10.083, 6.304, 24.206], [3.085, 4.866, 22.683], [1.704, 6.376, 19.446], [9.943, 0.564, 18.681], [6.675, 4.662, 20.498], [3.018, -0.751, 20.275], [6.584, 4.869, 22.68], [8.659, 0.231, 14.766], [10.088, 1.052, 24.2], [6.647, -0.585, 20.569], [8.335, 7.456, 23.778], [10.37, 6.483, 16.993], [8.34, 3.461, 22.2], [1.339, 0.736, 22.381], [1.33, 8.708, 22.193], [9.944, 1.967, 20.294], [6.587, 8.748, 24.149], [1.002, 8.737, 15.435], [4.84, 8.709, 22.194], [10.089, 3.494, 24.157], [10.125, 8.363, 16.713], [3.084, 1.049, 24.206], [3.232, 2.282, 20.12], [9.752, 7.232, 19.699], [4.83, 3.458, 22.201], [4.834, 2.202, 23.781], [8.252, -0.775, 18.513], [6.585, 3.495, 24.151], [3.363, 0.699, 18.667], [10.327, 5.481, 18.669], [1.248, 2.922, 20.068], [0.565, 9.267, 18.192], [8.333, 5.985, 22.389], [10.086, -0.383, 22.673], [6.584, 1.055, 24.202], [1.335, 7.452, 23.778], [6.584, -0.381, 22.674], [3.087, 6.302, 24.209], [10.084, 8.746, 24.148], [8.336, 0.736, 22.386], [1.332, 1.225, 18.884], [6.567, 7.464, 15.014], [1.337, 2.201, 23.779], [1.335, 3.457, 22.198], [5.862, 1.709, 15.482], [4.498, 9.119, 15.451], [6.654, 0.9, 15.824], [8.872, 9.423, 13.327], [5.051, 1.907, 18.388], [0.85, 9.172, 12.247], [1.868, 6.232, 13.912], [4.282, 8.19, 16.111], [6.608, 2.11, 20.355], [8.197, 1.699, 13.46], [4.919, 8.576, 20.039], [1.012, 3.932, 18.417], [2.808, 6.902, 13.803], [2.763, 4.281, 16.023], [7.32, 7.688, 15.92], [1.178, 8.499, 20.035], [5.114, 2.506, 15.163], [1.252, 2.573, 15.594], [7.406, 7.012, 17.055], [2.013, 3.434, 15.824], [2.857, 5.984, 19.846], [5.189, 4.631, 18.396], [8.221, 8.741, 15.872]]}, "run_times": ["melt and quench of 2 cells with the learned potential PET-MAD, 64 runs (167 atoms): 2,391 to 5,762 s each on 4 vCPUs (AMD EPYC, Intel Xeon).", "r²SCAN relaxation, 122 runs (167 atoms): 195 to 1,183 s each on 16 vCPUs (AMD EPYC, Intel Xeon).", "HSE06 single point, 4 runs (167 atoms): 502 to 599 s each on 16 vCPUs (AMD EPYC).", "r²SCAN relaxation (167 atoms): 534 s on 16 vCPUs (AMD EPYC)."]}